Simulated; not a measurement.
{"material": "amorphous SiO₂/largely crystalline HfO₂ with an oxide layer of B, at 3.6×10¹⁴ cations/cm²", "family": "thinner and thicker dipole layers between amorphous silica and largely crystalline hafnia", "design": {"dopant": "B", "codopant": null, "share": 50, "cations": 4}, "added_cations_1e14_per_cm2": {"B": 3.63}, "method": "Learned potentials made this structure. NEP89 quenched the two films, and PET-MAD relaxed them, and then, with every mass set to 25 u, melted the middle of the stack at 5000 K, held it at 3200 K for 4.5 ps, cooled it to 1400 K in 9 ps and then to 100 K, and relaxed it. r²SCAN at 500 eV (PAW, Γ point, dipole correction) then relaxed it for up to 12 steps, towards 0.12 eV/Å. Atoms tagged 0 stayed where the potentials put them, and those tagged 2 moved as one body. The undoped stacks' and crystalline oxides' values were calculated beforehand in the DFT code, with the same PAW files. A threshold shift is the vacuum step of a blank, which is the same stack with a layer of HfO₂, less this stack's. The blank's layer has as many cations as this one. What HSE06 adds to the blank is taken from a blank with eight. No cell was tested for whether bonds still join the silica to the hafnia.", "check_against_measurements": "At this dose the method failed its check. With La, Al and Y, mean shifts from the blank were 0.165 V off, where predicting no shift gives 0.166, though the three came out in the measured order. From the stack with no layer, which wasn't the check's zero, they were 0.05 V off. The measured values were interpolated or scaled from other doses, and the other elements and quantities are unchecked at this one. No measured shift was compared for B.", "limits": "There is no silicon channel, gate metal or fixed charge, and the layer was put at the interface by hand. The potentials have no explicit long-range electrostatics. PET-MAD's energies favour large dipoles more than r²SCAN's do, so it probably exaggerates differences between layers. The slab's free faces can set its gap. The melt's height is fixed by an assumed volume for each oxide, which the added thickness mostly repeats.", "note": "This is one small glass. Its step scatters from glass to glass by 0.6 to 1.2 V, depending on the layer, so only the mean of many is a prediction. A state's shares are as the DFT code divides it among the atoms, and another division would give other shares.", "zero_of_the_shifts": "The blank only adds HfO₂ to HfO₂, which should shift nothing, yet its vacuum step lies 0.21 ± 0.05 V from that of the stack with no layer, for an unknown cause. So the zero of these shifts is unsure by about that much, and those from the blank were mostly more negative than the measured ones. This layer's mean shift is negative from the blank and positive from the stack with no layer, so the calculation doesn't show which way it moves a threshold.", "threshold_shift_of_all_cells_V": {"mean": -0.098, "standard_error": 0.08, "cells": 127, "mean_from_the_stack_with_no_layer": 0.111}, "r2SCAN": {"vacuum_step_hafnia_less_silica_eV": -0.992, "slab_gap_eV": 4.133, "highest_filled_state_shares": {"O": 0.96, "Si": 0.0, "Hf": 0.04, "B": 0.0}, "lowest_empty_state_shares": {"O": 0.42, "Si": 0.0, "Hf": 0.57, "B": 0.01}, "threshold_shift_V": -0.887, "largest_force_left_eV_per_angstrom": 0.099, "dopants": {"B": {"effective_coordination_number": 2.95, "oxygen_bond_angstrom": 1.367, "share_of_its_oxygens_on_Si": 0.5, "share_of_its_oxygens_on_Hf": 0.58}}, "Si_O_Si_bridges": 41, "oxygens_on_one_Si": 14, "O_O_bonds": 0}, "structure_from_the_learned_potentials": {"cell_angstrom": [10.5, 10.5, 28.0], "elements": "O Si Si O O Si Si O O Si O O O O O O Si Si O O O O O Si O O O O O Si O O Si Si Si O O O O O Si O Si O O Si O Si O O O O O O Si Si Si O Si O Si O O O O O Si Si Si O O O O O Hf O O O O O Hf O Hf O Hf O O O O Hf O O O O O Hf O Hf Hf O Hf O O Hf Hf O O O O Hf O O Hf O O Hf Hf O Hf Hf O Hf Hf O O O Hf O O O O Hf O Hf O O Hf Hf O O O O O O B O B B O O O O O B", "tags": "1000100101101101111100110000111110100111001011001001100111001011001001112222122121212212112222211222212112121122122112121111112121122112221111111111111111", "positions_angstrom": [[1.14, 3.308, 11.045], [0.858, 0.258, 6.731], [0.683, 7.931, 6.383], [0.767, 7.976, 8.013], [5.46, 2.626, 14.111], [5.648, 7.048, 6.638], [1.409, 3.101, 6.796], [6.616, 7.255, 12.165], [6.904, 7.275, 5.586], [3.87, 2.594, 13.768], [1.646, 10.359, 14.214], [8.52, 2.298, 8.259], [2.883, 2.3, 15.02], [5.235, 1.355, 10.456], [2.857, 6.079, 8.103], [3.636, 1.428, 12.665], [2.769, 8.755, 11.255], [6.603, 2.148, 15.141], [2.402, 8.369, 12.751], [3.999, 9.787, 11.245], [10.346, 3.455, 6.538], [1.143, 9.414, 5.849], [3.615, 3.983, 13.017], [1.918, 8.767, 14.264], [4.306, 6.373, 5.982], [8.108, 4.556, 7.037], [7.948, 8.412, 7.67], [8.141, 2.042, 5.786], [6.527, 0.015, 12.234], [7.939, 2.814, 9.654], [0.661, 6.266, 9.94], [1.541, 9.5, 10.533], [8.064, 7.661, 12.729], [8.178, 8.204, 6.049], [6.506, 0.399, 10.665], [1.36, 10.481, 8.254], [1.685, 6.778, 5.855], [0.055, 1.467, 10.056], [6.507, 9.588, 9.692], [0.436, 8.057, 14.5], [8.206, 0.493, 6.339], [6.148, 6.028, 7.786], [10.15, 2.628, 11.165], [6.993, 0.261, 7.434], [7.169, 0.679, 14.478], [3.869, 0.906, 11.18], [1.627, 2.932, 8.383], [8.802, 3.104, 6.862], [9.885, 8.616, 9.73], [5.395, 8.51, 7.367], [6.852, 3.969, 9.288], [9.024, 3.6, 10.544], [3.029, 7.579, 10.177], [9.749, 0.4, 6.853], [2.838, 5.842, 6.509], [1.492, 2.245, 9.821], [9.664, 7.012, 10.021], [9.216, 7.1, 11.679], [6.639, 9.308, 8.102], [1.596, 1.596, 6.163], [3.188, 5.354, 12.32], [2.412, 4.269, 6.223], [4.721, 9.801, 17.366], [7.703, 1.431, 10.434], [9.667, 7.594, 5.86], [8.064, 9.692, 5.344], [2.313, 6.204, 9.668], [0.899, 9.18, 9.104], [7.376, 5.182, 8.354], [8.504, 6.147, 9.202], [9.749, 1.987, 12.586], [2.788, 1.406, 10.131], [4.691, 6.421, 20.844], [4.361, 8.17, 22.655], [3.212, 9.921, 22.229], [7.17, 4.671, 22.609], [0.932, 4.718, 19.071], [9.614, 8.174, 22.652], [7.212, 9.924, 20.65], [3.323, 1.616, 18.465], [0.549, 1.171, 21.123], [7.864, 3.121, 15.337], [5.805, 4.67, 21.131], [7.081, 8.959, 16.355], [3.215, 2.92, 22.227], [1.918, 4.676, 22.605], [5.816, 4.553, 18.978], [7.218, 6.415, 20.648], [9.768, 4.291, 13.094], [6.651, 9.945, 18.303], [4.688, 2.921, 20.836], [4.687, 9.924, 20.845], [9.94, 6.424, 20.84], [1.916, 1.171, 22.595], [9.613, 4.676, 22.656], [3.028, 9.934, 18.49], [6.353, 8.101, 19.01], [8.468, 6.421, 22.232], [5.804, 1.173, 21.134], [9.611, 1.167, 22.651], [8.467, 2.922, 22.238], [3.25, 7.961, 18.632], [1.963, 2.925, 20.643], [9.391, 3.934, 16.352], [0.005, 6.054, 13.75], [7.219, 2.922, 20.651], [1.12, 6.73, 17.402], [9.939, 2.925, 20.847], [0.658, 1.15, 19.092], [1.706, 2.922, 18.56], [9.933, 9.921, 20.834], [7.172, 8.171, 22.601], [10.231, 10.261, 17.98], [1.963, 9.918, 20.642], [1.968, 6.42, 20.643], [4.977, 2.778, 18.232], [6.793, 6.148, 18.327], [4.358, 1.176, 22.655], [4.971, 8.194, 16.011], [3.215, 6.42, 22.23], [9.889, 10.495, 15.92], [2.508, 6.092, 18.63], [8.909, 8.828, 15.414], [10.403, 5.317, 15.507], [5.422, 6.534, 16.93], [1.713, 10.408, 17.078], [0.554, 4.675, 21.128], [5.526, 7.852, 14.141], [1.92, 8.173, 22.6], [2.988, 5.144, 10.695], [8.402, 0.267, 18.184], [8.467, 9.92, 22.231], [7.169, 1.175, 22.61], [1.205, 1.262, 15.464], [3.068, 8.338, 15.336], [4.36, 4.667, 22.65], [0.553, 8.175, 21.124], [5.801, 8.172, 21.131], [8.583, 7.044, 14.141], [5.833, 1.158, 19.068], [8.293, 5.188, 17.509], [4.429, 6.401, 12.549], [0.395, 2.699, 17.07], [0.522, 8.5, 18.914], [9.934, 3.012, 13.501], [3.305, 4.235, 18.093], [7.247, 10.401, 13.358], [5.468, 7.161, 12.982], [9.659, 8.121, 17.139], [10.4, 2.657, 14.718], [1.804, 5.818, 13.007], [5.848, 2.116, 16.591], [8.139, 9.281, 13.367], [0.282, 7.675, 17.798]]}, "structure_after_r2SCAN": {"cell_angstrom": [10.5, 10.5, 28.0], "elements": "O Si Si O O Si Si O O Si O O O O O O Si Si O O O O O Si O O O O O Si O O Si Si Si O O O O O Si O Si O O Si O Si O O O O O O Si Si Si O Si O Si O O O O O Si Si Si O O O O O Hf O O O O O Hf O Hf O Hf O O O O Hf O O O O O Hf O Hf Hf O Hf O O Hf Hf O O O O Hf O O Hf O O Hf Hf O Hf Hf O Hf Hf O O O Hf O O O O Hf O Hf O O Hf Hf O O O O O O B O B B O O O O O B", "tags": "1000100101101101111100110000111110100111001011001001100111001011001001112222122121212212112222211222212112121122122112121111112121122112221111111111111111", "positions_angstrom": [[1.166, 3.131, 11.073], [0.858, 0.258, 6.731], [0.683, 7.931, 6.383], [0.767, 7.976, 8.013], [5.484, 2.176, 14.156], [5.648, 7.048, 6.638], [1.409, 3.101, 6.796], [6.74, 6.873, 12.13], [6.904, 7.275, 5.586], [3.891, 2.251, 13.803], [1.862, 9.834, 14.283], [8.52, 2.298, 8.259], [2.911, 1.938, 15.06], [5.273, 1.264, 10.683], [2.857, 6.079, 8.103], [3.507, 1.133, 12.696], [2.859, 8.549, 11.236], [6.672, 1.698, 15.148], [2.546, 8.008, 12.698], [4.049, 9.625, 11.215], [10.346, 3.455, 6.538], [1.143, 9.414, 5.849], [3.715, 3.641, 13.008], [2.1, 8.235, 14.259], [4.306, 6.373, 5.982], [8.108, 4.556, 7.037], [7.948, 8.412, 7.67], [8.141, 2.042, 5.786], [6.788, -0.264, 12.207], [7.931, 2.795, 9.66], [0.728, 6.19, 9.902], [1.645, 9.326, 10.508], [8.177, 7.29, 12.709], [8.178, 8.204, 6.049], [6.563, 0.309, 10.722], [1.36, 10.481, 8.254], [1.685, 6.778, 5.855], [0.072, 1.382, 9.966], [6.496, 9.556, 9.683], [0.611, 7.533, 14.48], [8.206, 0.493, 6.339], [6.148, 6.028, 7.786], [10.162, 2.466, 11.17], [6.993, 0.261, 7.434], [7.254, 0.248, 14.514], [3.845, 0.736, 11.191], [1.627, 2.932, 8.383], [8.802, 3.104, 6.862], [9.916, 8.571, 9.763], [5.395, 8.51, 7.367], [6.852, 3.969, 9.288], [9.037, 3.488, 10.604], [3.174, 7.378, 10.197], [9.749, 0.4, 6.853], [2.838, 5.842, 6.509], [1.521, 2.149, 9.788], [9.735, 6.944, 9.982], [9.322, 6.897, 11.618], [6.639, 9.308, 8.102], [1.596, 1.596, 6.163], [3.283, 5.007, 12.278], [2.412, 4.269, 6.223], [4.934, 9.121, 17.394], [7.683, 1.393, 10.398], [9.667, 7.594, 5.86], [8.064, 9.692, 5.344], [2.376, 6.069, 9.676], [0.899, 9.18, 9.104], [7.376, 5.182, 8.354], [8.551, 6.112, 9.161], [9.795, 1.549, 12.471], [2.839, 1.31, 10.087], [4.983, 5.674, 20.866], [4.653, 7.424, 22.677], [3.504, 9.174, 22.251], [7.462, 3.924, 22.63], [1.181, 3.983, 19.097], [9.906, 7.427, 22.674], [7.505, 9.178, 20.671], [3.556, 0.882, 18.531], [0.841, 0.424, 21.144], [7.936, 2.675, 15.343], [6.098, 3.923, 21.152], [7.27, 8.309, 16.379], [3.508, 2.174, 22.248], [2.21, 3.93, 22.627], [6.073, 3.84, 19.006], [7.51, 5.668, 20.669], [9.953, 3.762, 13.09], [6.884, 9.23, 18.326], [4.981, 2.174, 20.858], [4.979, 9.177, 20.866], [10.232, 5.678, 20.861], [2.208, 0.424, 22.617], [9.905, 3.93, 22.677], [3.223, 9.253, 18.48], [6.588, 7.38, 19.031], [8.761, 5.674, 22.254], [6.096, 0.426, 21.156], [9.903, 0.42, 22.672], [8.759, 2.175, 22.259], [3.461, 7.24, 18.554], [2.255, 2.178, 20.664], [9.563, 3.32, 16.353], [0.125, 5.548, 13.77], [7.511, 2.175, 20.673], [1.31, 5.973, 17.427], [10.231, 2.178, 20.869], [0.908, 0.424, 19.109], [1.927, 2.196, 18.581], [10.225, 9.174, 20.856], [7.464, 7.424, 22.623], [10.472, 9.55, 17.988], [2.255, 9.171, 20.664], [2.26, 5.674, 20.664], [5.195, 2.078, 18.323], [6.995, 5.453, 18.343], [4.65, 0.429, 22.676], [5.137, 7.519, 16.053], [3.507, 5.673, 22.252], [10.064, 9.896, 15.944], [2.739, 5.367, 18.636], [9.081, 8.249, 15.433], [10.531, 4.726, 15.485], [5.636, 5.843, 16.929], [1.918, 9.785, 17.066], [0.846, 3.928, 21.15], [5.713, 7.268, 14.181], [2.212, 7.426, 22.621], [3.014, 4.92, 10.645], [8.644, -0.468, 18.221], [8.759, 9.174, 22.253], [7.461, 0.428, 22.632], [1.328, 0.723, 15.482], [3.244, 7.729, 15.3], [4.652, 3.92, 22.671], [0.845, 7.428, 21.146], [6.093, 7.426, 21.152], [8.726, 6.563, 14.064], [6.098, 0.44, 19.081], [8.54, 4.561, 17.55], [4.558, 6.003, 12.484], [0.567, 2.065, 17.088], [0.748, 7.776, 18.907], [10.024, 2.457, 13.48], [3.54, 3.503, 18.142], [7.399, 10.02, 13.378], [5.612, 6.702, 12.958], [9.919, 7.463, 17.087], [10.438, 2.021, 14.692], [1.918, 5.461, 13.006], [5.974, 1.551, 16.608], [8.226, 8.854, 13.428], [0.503, 6.961, 17.784]]}, "run_times": ["melt and quench of 2 cells with the learned potential PET-MAD, 64 runs (154 atoms): 2,157 to 5,452 s each on 4 vCPUs (AMD EPYC, Intel Xeon).", "r²SCAN relaxation, 128 runs (154 atoms): 102 to 802 s each on 16 vCPUs (AMD EPYC, Intel Xeon).", "HSE06 single point, 4 runs (154 atoms): 323 to 417 s each on 16 vCPUs (AMD EPYC)."]}